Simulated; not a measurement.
{"molecule": "HfCp2Cl", "what": "The cross section and rate for the ionisation of chlorobis(cyclopentadienyl)hafnium by electrons, with its polarisability, in the gas", "formula": "C10H10ClHf", "ligands": {"Cp": "cyclopentadienyl"}, "about": "Each species is calculated as one molecule in vacuum, in its lowest form found. Molecules are chosen to fill series, and some have never been made.", "series": ["The ions of MCp2Cl, in the gas", "The ions of HfClX2, in the gas", "The ions of HfCp2X, in the gas", "The ions of HfCpₙCl, in the gas", "The ions of HfCp₃₋ₙClₙ, in the gas", "The ions of HfCp2Clₙ, in the gas"], "method": {"structure": "The lowest form found of the neutral, a doublet, from starts that the learned potential OrbMol-v2 proposed. It was relaxed in ωB97X-D3(BJ), in PySCF.", "cross_section": "The binary-encounter-Bethe (BEB) model of Kim and Rudd (Phys. Rev. A 50, 3954), a formula with no fitted constant, on the binding and kinetic energies of Hartree–Fock orbitals from PySCF 2.15.1. Those are in def2-TZVP. The level with the largest share (99%) of the orbital that ωB97X-D3(BJ)'s ion lacks is moved to ωB97M-V's vertical ionisation energy, as is any that lies above that, and the others keep Hartree–Fock's energies, which are often too deep. The rates depend strongly on those levels, so they're rougher than the peak. It's the total over all the ions that a collision gives, but leaves out excitation followed by autoionisation. Orbitals of like energies are listed together. Atoms beyond Ne have that basis uncontracted, and SBKJC core potentials, after Huo and Kim (Chem. Phys. Lett. 319, 576). Ionisation from those cores is left out.", "on_G₀W₀'s_levels": "The same sum, on ωB97X-D3(BJ)'s orbitals in that basis, with their binding energies from PySCF's G₀W₀ (density-fitted, by analytic continuation), and with no level moved. Each estimates a band of the photoelectron spectrum, without spin–orbit coupling, though beyond about 20 eV a real band often breaks up into satellites. Levels that DFT puts deeper than 40 eV only keep DFT's energies, and are marked so. A level's make-up is Löwdin's, in the free atoms' orbitals. Each spin has levels of its own, which only roughly stand for the ion's multiplets.", "dipole_and_polarisability": "ωB97M-V without its VV10 term, in PySCF, with all electrons in x2c-TZVPPall and diffuse functions. The polarisability is the electronic part alone, from the dipole in small static fields."}, "checks_against_measurements": ["On 1 measured peak cross section of a transition metal's compound, BEB on Hartree–Fock's levels is off by 0.30 Å² (2.0%), but that is too few to judge. BEB on G₀W₀'s levels is off by 9.7%.", "The rates, and the cross sections away from the peak, aren't checked.", "On 23 measured first photoelectron bands of transition metals' compounds (mostly closed shells), G₀W₀ is off by a mean of 0.25 eV (2.6%) and at most 0.7 eV, which passes the limit of 5% that was set beforehand. Their deeper levels aren't checked.", "On 16 measured polarisabilities (of hydrides, halides, three metallocenes and OsO4), ωB97M-V is off by a mean of 0.31 Å³ (3.6%), which passes the limit of 6% that was set beforehand, as do its trends. It had no case like this one, so this counts as unchecked."], "vertical_ionisation_energy_eV": {"ωB97M-V": 5.93, "PBE0-D3(BJ)": 5.95, "r²SCAN-D4": 6.05, "B2GP-PLYP-D3(BJ)": 5.89}, "Hartree–Fock_orbitals_[binding_eV,kinetic_eV,electrons]": [[6.8, 28.6, 1, "moved to the ionisation energy"], [8.8, 30.9, 2], [9.4, 28.6, 2], [9.8, 29.1, 3], [10.0, 28.6, 1], [11.4, 21.8, 2], [11.7, 22.6, 2], [12.3, 25.2, 2], [14.2, 28.2, 2], [14.7, 36.6, 8], [15.4, 33.9, 8], [15.7, 24.1, 2], [19.6, 26.0, 4], [20.5, 35.6, 8], [26.5, 41.2, 8], [27.6, 15.4, 2], [32.2, 38.7, 4], [42.9, 44.0, 1], [44.3, 42.4, 5], [80.6, 33.0, 2], [306.0, 435.9, 20]], "BEB_cross_section_Å²": {"8 eV": 0.515, "10 eV": 1.31, "12 eV": 3.04, "15 eV": 6.16, "20 eV": 12.2, "30 eV": 20.8, "50 eV": 27.7, "70 eV": 29.0, "100 eV": 28.0, "200 eV": 22.0, "500 eV": 12.8, "1000 eV": 7.74}, "its_peak": {"eV": 71, "Å²": 29.0}, "BEB_rate_coefficient_for_Maxwellian_electrons_m³_per_s": {"kT = 2 eV": {"value": 2e-15, "with_the_methods'_highest_and_lowest_ionisation_energies": [1.9e-15, 2e-15]}, "kT = 3 eV": {"value": 1e-14, "with_the_methods'_highest_and_lowest_ionisation_energies": [1e-14, 1e-14]}, "kT = 5 eV": {"value": 5e-14, "with_the_methods'_highest_and_lowest_ionisation_energies": [5e-14, 5.1e-14]}, "kT = 10 eV": {"value": 2.2e-13, "with_the_methods'_highest_and_lowest_ionisation_energies": [2.2e-13, 2.2e-13]}}, "on_G₀W₀'s_levels": {"G₀W₀_levels_[binding_eV,kinetic_eV,electrons,make-up]": [[5.8, 28.9, 1, "73% Hf 5d"], [8.7, 32.2, 2, "70% C 2p, 23% Cl 3p"], [9.2, 30.3, 2, "92% C 2p"], [9.5, 30.8, 3, "82% C 2p"], [9.6, 30.2, 1, "87% C 2p"], [10.8, 22.8, 4, "81% Cl 3p"], [11.5, 25.7, 2, "82% Cl 3p"], [13.2, 34.0, 4, "82% C 2p"], [13.3, 37.0, 6, "78% C 2p"], [14.0, 34.4, 8, "71% C 2p, 25% H 1s"], [14.1, 24.8, 2, "84% C 2p"], [17.7, 26.5, 4, "56% C 2p, 30% H 1s"], [18.2, 36.4, 8, "49% C 2p, 25% C 2s"], [22.7, 42.0, 8, "54% C 2s, 29% C 2p"], [23.1, 15.4, 2, "89% Cl 3s"], [27.1, 39.2, 4, "62% C 2s, 24% C 2p"], [38.7, 43.7, 1, "98% Hf 5p"], [40.4, 42.5, 5, "96% Hf 5p", "DFT's"], [72.5, 33.5, 2, "96% Hf 5s", "DFT's"], [280.0, 435.4, 20, "99% C 1s", "DFT's"]], "BEB_cross_section_Å²": {"8 eV": 0.558, "10 eV": 1.52, "12 eV": 3.57, "15 eV": 7.62, "20 eV": 14.7, "30 eV": 24.5, "50 eV": 31.9, "70 eV": 33.0, "100 eV": 31.6, "200 eV": 24.6, "500 eV": 14.2, "1000 eV": 8.56}, "its_peak": {"eV": 68, "Å²": 33.1}, "BEB_rate_coefficient_for_Maxwellian_electrons_m³_per_s": {"kT = 2 eV": 2.3e-15, "kT = 3 eV": 1.2e-14, "kT = 5 eV": 6e-14, "kT = 10 eV": 2.6e-13}, "agreement": "Its first level, at 5.82 eV, is 2% below ωB97M-V's vertical ionisation energy without its spin–orbit shift. Its peak is 14% above that on Hartree–Fock's levels, and its rate at kT = 3 eV is 18% above theirs."}, "in_ωB97M-V": {"dipole_moment_D": 3.2, "mean_polarisability_Å³": 22.7}, "atoms_in_ωB97X-D3(BJ)_Å": "Hf 0.000 0.000 0.000; C 0.425 0.003 -2.461; C 0.170 1.341 -2.091; C -1.170 1.430 -1.617; C -1.743 0.130 -1.725; C -0.751 -0.760 -2.225; H 1.380 -0.387 -2.816; H 0.896 2.154 -2.111; H -1.682 2.338 -1.302; H -2.772 -0.131 -1.486; H -0.883 -1.820 -2.439; C -1.619 0.199 1.854; C -1.920 -1.004 1.156; C -0.825 -1.902 1.312; C 0.135 -1.257 2.144; C -0.351 0.027 2.473; H -2.262 1.074 1.942; H -2.838 -1.213 0.611; H -0.765 -2.921 0.932; H 1.105 -1.661 2.431; H 0.183 0.777 3.057; Cl 2.314 0.556 0.360", "run_times": ["ωB97X-D3(BJ) relaxations of a neutral species, with its vibrations, and its single points in four functionals and with spin–orbit coupling, and its ions at that structure, its Hartree–Fock orbitals and its dipole in small fields, in PySCF (22 atoms): 2,521 s on 16 vCPUs (AMD EPYC).", "ωB97X-D3(BJ) single points of a neutral and its cation, with the neutral's Hartree–Fock orbitals and G0W0 levels, in PySCF (22 atoms): 697 s on 16 vCPUs (Intel Xeon)."]}